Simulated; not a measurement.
{"formula": "CaTmCuSe2S", "space_group": "Cmcm", "property": "band gap", "method": {"name": "HSE06, without phonons or spin–orbit coupling", "program": "our DFT code", "known_error": "In our tests on 80 compounds of Cu or Ag, HSE06 missed the measured gap by 0.35 eV on average, and was usually too narrow."}, "notes": ["Real 4f levels can lie within the gap, and absorb light below it.", "Coordinates of k are in the reciprocal axes of the conventional cell.", "The remaining notes are on the crystal's structure and ground state.", "Tm is calculated as trivalent, with its 4f electrons held in the core, so their moment and levels are left out. Its PAW file is pslibrary's, regenerated with an added f projector that was set by agreement with VASP.", "Tm's empty 4f level may really lie below the conduction band, and narrow the gap."], "values": {"band_gap_eV": 1.9, "gap_type": "indirect", "valence_top_at": "Γ", "conduction_bottom_at": "zone-boundary point k = (0, 1, 0)", "least_direct_gap_eV": 2.31, "least_direct_gap_at": "zone-boundary point k = (0, 1, 0)"}, "structure": {"cell": {"a": 3.926, "b": 12.983, "c": 10.146}, "sites": [["Ca", "4c", 0, 0.258, 0.25], ["Tm", "4a", 0, 0, 0], ["Cu", "4c", 0, 0.521, 0.25], ["Se", "8f", 0, 0.356, 0.5685], ["S", "4c", 0, 0.9206, 0.25]], "relaxed_in": "r²SCAN", "starting_structure": "a calculated one from the Open Quantum Materials Database"}, "ground_state": {"method": "r²SCAN", "program": "our DFT code", "energy_above_hull_meV_per_atom": 0, "band_gap_eV": 1.38, "magnetic_order_without_4f_moments": "none"}, "run_times": {"this_property": ["Our DFT code, HSE06 single point with band energies (12 atoms, 81 k-points, bands at 4 k-points): 1.9 min on 16 vCPUs (AMD EPYC)."]}}